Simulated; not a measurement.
{"formula": "CaNi5Si3", "space_group": "Cmcm", "property": "Bader charges", "method": {"name": "r²SCAN, with Bader's analysis of the density", "program": "our DFT code", "known_error": "In our tests on over 100 crystals, our DFT code's and VASP's mean charges of an element differed by 0.01 e in the median, and by about 0.3 e at most, in perchlorates, where our DFT code's match a calculation with all the electrons."}, "notes": ["Sites are numbered by element in the order of the structure's list, and are given only where an element's atoms differ by 0.05 e or more.", "A Bader charge is not an oxidation state: in a salt it's usually smaller, and in an alloy it also counts how the atoms share the space.", "Our own script averages the atoms' charges, and gives any maximum of the density on a bond between two like atoms of a non-metal or metalloid to those atoms.", "Electrons between the atoms, as in an electride, count as an atom's unless the density has a maximum there."], "values": {"mean_charges_e": {"Ca": 1.43, "Ni": -0.43, "Si": 0.25}, "charges_of_unlike_sites_e": {"Ni1": -0.3, "Ni2": -0.42, "Ni3": -0.51, "Si1": 0.17, "Si2": 0.28}, "mean_basin_volumes_Å3": {"Ca": 13.4, "Ni": 13.3, "Si": 14.1}}, "structure": {"cell": {"a": 3.652, "b": 11.654, "c": 11.496}, "sites": [["Ca", "4c", 0, 0.1637, 0.25], ["Ni", "4a", 0, 0, 0], ["Ni", "8f", 0, 0.1957, 0.565], ["Ni", "8f", 0, 0.4477, 0.1444], ["Si", "4c", 0, 0.892, 0.25], ["Si", "8f", 0, 0.3829, 0.5396]], "relaxed_in": "r²SCAN", "starting_structure": "a calculated one from the Alexandria database"}, "ground_state": {"method": "r²SCAN", "program": "our DFT code", "energy_above_hull_meV_per_atom": 0, "magnetic_order": "none"}, "run_times": {"this_property": ["Our DFT code, r²SCAN single point with Bader charges (18 atoms, 450 k-points): 40 s on 16 vCPUs (AMD EPYC)."]}}